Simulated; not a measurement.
{"formula": "Y3AsTe3", "space_group": "P6_3/m", "property": "orbital make-up of the electronic states", "method": {"name": "r²SCAN+rVV10, with Löwdin's projections of the states", "program": "our DFT code", "known_error": "In our tests on 61 crystals, our DFT code and VASP agreed within 0.05 eV on a centre and 1 point on a share nine times in ten, but another choice of orbitals often changes a share by 10 to 60% of itself, and typically moves a centre by 0.1 eV, or by 0.3 for an early metal's d and 0.7 for a metal's p."}, "notes": ["Our DFT code projects the states on free atoms' orbitals, made orthogonal by Löwdin's method, and our own script averages over energy, so counts and shares are approximate.", "A shell's centre is the mean energy of the middle 80% of its filled states, over all its element's atoms, and its marks are the means around their 10% and 90% points. Its count includes its share of the bonds, so a formally empty shell has one too.", "Energies are from the valence-band top, and states are counted down to −17 eV. A shell may have gaps between its marks, so its centre is a mean and needn't be a level. Weight in a distant band can pull a mark far out, and the centre too.", "The shares of the highest filled and the lowest empty state are means over any states that are degenerate with them. Those within 0.3 eV can differ, since a flatter band nearby can outweigh that state.", "The rest of the states lies in shells that aren't named, such as most elements' outer s, or in no orbital, as between the atoms. Most metals' empty p shells aren't projected on, so their neighbours' counts and shares take in part of that weight.", "The d shell of Y is wide enough to take in part of the neighbours' states, so its weight in the filled states can be too high.", "These states are calculated without spin–orbit coupling, which would split Te 5p, and could mix or swap the make-up of the band edges.", "The remaining notes are on the crystal's structure and ground state.", "The ground state's two gaps alone don't show whether spin–orbit coupling has inverted the bands.", "With spin–orbit coupling a gap in r²SCAN+rVV10 is usually too narrow, unless the bands are inverted, so it needn't be nearer the real one than the gap without."], "caution": "The crystal's structure or ground state is in some doubt; see the notes after the results.", "values": {"filled_shells": {"Y 4d": {"electrons_per_atom": 1.8, "centre_eV": null, "lower_mark_eV": null, "upper_mark_eV": -1.3}, "As 4s": {"electrons_per_atom": 1.6, "centre_eV": -10.2, "lower_mark_eV": -10.5, "upper_mark_eV": -9.5}, "As 4p": {"electrons_per_atom": 4.1, "centre_eV": -2.11, "lower_mark_eV": -3.8, "upper_mark_eV": -1.0}, "Te 5s": {"electrons_per_atom": 1.7, "centre_eV": -10.82, "lower_mark_eV": -11.1, "upper_mark_eV": -10.0}, "Te 5p": {"electrons_per_atom": 4.6, "centre_eV": -2.36, "lower_mark_eV": -3.6, "upper_mark_eV": -1.2}}, "shares_within_0.3_eV_of_the_valence_band_top_percent": {"Te 5p": 64, "As 4p": 26, "Y 4d": 8, "the rest": 2}, "shares_within_0.3_eV_of_the_conduction_band_bottom_percent": {"Y 4d": 86, "Te 5p": 7, "As 4p": 2, "As 4s": 1, "the rest": 5}, "shares_of_the_highest_filled_state_percent": {"Te 5p": 69, "As 4p": 30, "the rest": 2}, "shares_of_the_lowest_empty_state_percent": {"Y 4d": 87, "Te 5p": 7, "As 4s": 1, "the rest": 5}}, "structure": {"cell": {"a": 11.905, "c": 4.155}, "sites": [["Y", "6h", 0.4901, 0.1485, 0.25], ["As", "2c", "1/3", "2/3", 0.25], ["Te", "6h", 0.36, 0.3159, 0.25]], "relaxed_in": "r²SCAN+rVV10", "starting_structure": "a calculated one from the Open Quantum Materials Database"}, "ground_state": {"method": "r²SCAN+rVV10", "program": "our DFT code", "energy_above_hull_meV_per_atom": 125, "magnetic_order": "none"}, "notes_on_the_results": {"notes": ["Part of Y 4d lies far down, among the s bands, which pull its lower mark down to −9.0 eV, and can pull its centre too, which comes out at −2.91 eV, so neither is given as a value.", "The remaining notes are on the crystal's structure and ground state.", "In r²SCAN+rVV10, a gap as narrow as this crystal's is often half the real one, or less."]}, "run_times": {"this_property": ["Our DFT code, r²SCAN+rVV10 single point with density of states (14 atoms, 63 k-points, 468-point k-mesh for the density of states): 35 s on 16 vCPUs (AMD EPYC)."]}}